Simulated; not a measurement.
{"formula": "Zr4MnNiP2", "space_group": "Pm", "property": "relaxed structure and formation energy", "method": {"name": "r²SCAN", "program": "dft", "known_error": "On magnetic metals in our tests, it missed measured formation enthalpies by 0.08 eV per atom and volumes by 2% on average. Its competing phases and elements may have used any of our builds. Put on one zero, their energies agreed within 0.13 meV per atom in nine of ten, but about one magnetic run in fifty ended in another state."}, "notes": ["A learned potential took the relaxation's first steps, and DFT finished it. No distortion of lower symmetry was looked for, except any that an order of spins or orbitals brings, so the crystal may be unstable against one.", "The hull is built from a list of measured and predicted phases of these elements, in the same method. Most of those were relaxed by a learned potential and then loosely by DFT, which in a few left the potential's cell as it was.", "In our tests the cohesive energies of 22 transition metals missed by 0.4 eV per atom on average, and a compound carries its elements' errors in proportion.", "The states at the Fermi level are averaged over about 0.1 eV.", "A label such as Zr1 counts that element's sites, in the structure's order.", "Our list of phases has no other structure of this formula, so none was compared.", "r²SCAN can give a metal moments that are too large, or that the real one lacks, and can choose the wrong order."], "structure": {"cell": {"a": 5.306, "b": 3.66, "c": 7.542, "beta": 110.23}, "sites": [["Zr", "1a", 0, 0, 0], ["Zr", "1a", 0.4973, 0, 0.4887], ["Zr", "1b", 0.065, 0.5, 0.6366], ["Zr", "1b", 0.569, 0.5, 0.1438], ["Mn", "1a", 0.4213, 0, 0.8571], ["Ni", "1b", 0.136, 0.5, 0.28], ["P", "1a", 0.9302, 0, 0.354], ["P", "1b", 0.6453, 0.5, 0.7754]], "relaxed_in": "r²SCAN", "before_relaxation": {"source": "a calculated one from the Open Quantum Materials Database", "space_group": "Pm", "cell": {"a": 5.303, "b": 3.645, "c": 7.498, "beta": 110.12}, "sites": [["Zr", "1a", 0, 0, 0], ["Zr", "1a", 0.4952, 0, 0.4935], ["Zr", "1b", 0.0659, 0.5, 0.6467], ["Zr", "1b", 0.5601, 0.5, 0.1389], ["Mn", "1a", 0.4189, 0, 0.8596], ["Ni", "1b", 0.133, 0.5, 0.2841], ["P", "1a", 0.9245, 0, 0.3579], ["P", "1b", 0.6433, 0.5, 0.7807]]}}, "values": {"formation_energy_eV_per_atom": -0.946, "energy_above_hull_meV_per_atom": 60, "cohesive_energy_eV_per_atom": 5.62, "band_gap_eV": 0.0, "states_at_fermi_level_per_eV_per_atom": 0.48, "unenhanced_sommerfeld_coefficient_mJ_per_K2_per_mol_of_atoms": 1.13, "density_g_per_cm3": 6.53, "volume_Å3_per_atom": 17.18, "magnetic_order": "antiferromagnetic", "kind_of_order_is_decided_in_this_method": true, "net_moment_μB_per_formula_unit": 0.0, "dimensions_of_bonding": 3, "is_polar": true, "nearest_neighbours_Å": {"Ni–P": 2.3, "Mn–P": 2.38, "Zr–Ni": 2.7, "Zr–P": 2.71}, "neighbours": {"Zr1": "2 Ni at 2.70 Å, 3 P (2 at 2.75 and 1 at 2.82 Å), 2 Mn at 2.80 and 2.88 Å and 9 Zr at 3.37 to 3.72 Å", "Zr2": "2 Ni at 2.72 Å, 4 P (2 at 2.73, 1 at 2.81 and 1 at 2.82 Å), 1 Mn at 2.94 Å and 9 Zr at 3.31 to 3.72 Å", "Zr3": "4 P (2 at 2.71, 1 at 2.77 and 1 at 2.89 Å), 2 Mn at 2.74 Å, 1 Ni at 2.84 Å and 10 Zr at 3.37 to 3.84 Å", "Zr4": "3 P (2 at 2.73 and 1 at 2.94 Å), 2 Mn at 2.73 Å, 2 Ni at 2.82 Å and 10 Zr at 3.31 to 3.84 Å", "Mn": "2 P at 2.38 Å (101° apart) and 7 Zr at 2.73 to 2.94 Å", "Ni": "2 P at 2.30 Å (106° apart) and 7 Zr at 2.70 to 2.84 Å", "P1": "2 Ni at 2.30 Å (106° apart) and 7 Zr at 2.71 to 2.82 Å", "P2": "2 Mn at 2.38 Å (101° apart) and 7 Zr at 2.73 to 2.94 Å"}, "shortest_distances_of_other_pairs_Å": {"Mn–Mn": 3.66, "Ni–Ni": 3.66}, "lowest_mixture_of_other_formulas": [{"formula": "Zr2NiP", "space_group": "P2_1/m", "share_of_atoms": 0.5, "formation_energy_eV_per_atom": -1.082, "structure_is_from": "the Materials Project"}, {"formula": "Zr3P2", "space_group": "Pnma", "share_of_atoms": 0.312, "formation_energy_eV_per_atom": -1.387, "structure_is_by_analogy": true}, {"formula": "ZrMn2", "space_group": "P6_3/mmc", "share_of_atoms": 0.188, "formation_energy_eV_per_atom": -0.171, "structure_is_from": "the Materials Project"}], "energy_above_that_mixture_meV_per_atom": 60}, "notes_on_the_results": {"notes": ["Through their 3 P, Zr1 and Zr4 each share edges with 3 Zr, and corners with 12 Zr (Zr–P–Zr 73 to 152°). Through their 4 P, Zr2 and Zr3 each share edges with 5 Zr, and corners with 14 Zr (Zr–P–Zr 73 to 152°). That count leaves out Mn and Ni.", "The formation energy is relative to ω-Zr (lower in r²SCAN than its usual form), antiferromagnetic δ-Mn (lower in r²SCAN than its usual form), ferromagnetic fcc Ni and black P (measured enthalpies usually start from red P or else from white P, which lies higher)."]}, "run_times": {"relaxation_and_ground_state": ["The learned potential PET-OMat, first guess at the structure, which DFT may not use (8 atoms): 10 s on 4 vCPUs (AMD EPYC).", "r²SCAN single point, 2 runs (8 atoms): 24 s (324 k-points, light settings) and 29 s (80 k-points, spin-polarised) on 4 vCPUs (Intel Xeon).", "r²SCAN single point, 20 runs (spin-polarised): from 11 s (8 atoms, 384 k-points, light settings) to 1.9 min (32 atoms, 90 k-points, light settings) on 16 vCPUs, summing to 12 min.", "r²SCAN relaxation, 2 runs (spin-polarised): 23 s (16 atoms, 140 k-points, 4 steps) and 50 s (8 atoms, 270 k-points, 7 steps) on 16 vCPUs.", "r²SCAN single point with band energies (16 atoms, 336 k-points, bands at 244 k-points, spin-polarised): 1.9 min on 16 vCPUs (Intel Xeon).", "Together these used 4.0 vCPU-hours."]}}